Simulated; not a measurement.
{"formula": "Co6NiP4", "space_group": "P-6m2", "property": "electric field gradients and quadrupole couplings", "method": {"name": "r²SCAN", "program": "our DFT code", "known_error": "In our tests on 74 crystals, none a known magnet or with a U, 83 quadrupole couplings lay typically 10% from the measured ones, but small ones can be far off, and in four salts with nearly degenerate d orbitals Fe's Mössbauer splittings were mostly 1.6 to 3 times too large."}, "notes": ["The gradients are for atoms at rest. Vzz is the tensor's principal value of largest size. A coupling is the size of eQVzz/h, for the isotope's tabulated quadrupole moment Q (Stone, IAEA, INDC(NDS)-0833, 2021). A site's number counts its element's sites in the structure's order.", "The gradient at Ni is less sure than the known error says. In our repeats of gradients over 0.3 × 10²¹ V/m² that passed our other checks, our DFT code's and VASP's sizes differed by over a quarter at 17 of 48 sites of Ni and 12 of 44 of Ir, against 4% of all others.", "The remaining notes are on the crystal's structure and ground state.", "r²SCAN puts the magnetic metals Cr, Fe and Co too low in energy beside many of their compounds, so one that has been made can seem unstable, most of all where that element is among its competing phases.", "r²SCAN can give a metal moments that are too large, or that the real one lacks, and can choose the wrong order."], "caution": "Some of these results are doubtful; see the notes after them.", "structure": {"cell": {"a": 6.524, "c": 3.205}, "sites": [["Co", "3j", 0.5367, 0.4633, 0], ["Co", "3k", 0.197, 0.803, 0.5], ["Ni", "1a", 0, 0, 0], ["P", "1c", "1/3", "2/3", 0], ["P", "3k", 0.8223, 0.1777, 0.5]], "relaxed_in": "r²SCAN", "starting_structure": "a calculated one from the Alexandria database"}, "values": {"sites": {"Co1": {"Vzz_1e21_V_per_m2": 3.3, "asymmetry": 0.61, "Vzz_axis": "at right angles to c", "isotope": "59Co", "quadrupole_coupling_size_MHz": 33.6, "highest_NQR_line_MHz": 6.91}, "Co2": {"Vzz_1e21_V_per_m2": -1.7, "asymmetry": 0.26, "Vzz_axis": "at right angles to c", "isotope": "59Co", "quadrupole_coupling_size_MHz": 17.3, "highest_NQR_line_MHz": 3.67}, "Ni": {"Vzz_1e21_V_per_m2": 4.96, "asymmetry": 0.01, "isotope": "61Ni", "quadrupole_coupling_size_MHz": 19.4, "highest_NQR_line_MHz": 9.71}, "P1": {"Vzz_1e21_V_per_m2": -1.08, "asymmetry": 0.01}, "P2": {"Vzz_1e21_V_per_m2": -4.61, "asymmetry": 0.44}}}, "ground_state": {"method": "r²SCAN", "program": "our DFT code", "energy_above_hull_meV_per_atom": 44, "magnetic_order": "antiferromagnetic", "kind_of_order_is_decided_in_this_method": false}, "notes_on_the_results": {"notes": ["By Löwdin's projections, Co1's d orbitals hold 7.99 electrons, and dxy + dx²−y² − (dxz + dyz)/2 − dz² is +0.09, with z along the axis of Vzz; Co2's d orbitals hold 8.08 electrons, and dxy + dx²−y² − (dxz + dyz)/2 − dz² is +0.05, with z along the axis of Vzz. These counts move charge from anions to cations, so they compare only between sites with like neighbours, and to about 0.03 electron. A positive imbalance makes Vzz more positive, but uneven p orbitals, which aren't counted, often outweigh it.", "At Ni, P1 and P2, a coarser mesh of k-points may change the gradient by up to a quarter, or by 0.04 × 10²¹ V/m² where it is small.", "The gradients are those of the magnetic state, whose order, uneven filling of the orbitals or slight distortion can give a site a gradient or an asymmetry that the structure's symmetry forbids. Where it makes a site's atoms differ, the largest is given. Vzz runs from +2.98 to +3.30 at Co1. An NQR line leaves out the hyperfine field of that order, which would split it.", "The remaining notes are on the crystal's structure and ground state.", "The magnetic order is undecided, since the lowest states are too close to rank with confidence."]}, "run_times": {"this_property": ["Our DFT code, r²SCAN single point with electric field gradients, 2 runs (22 atoms, spin-polarised): 90 s (432 k-points) and 1.8 min (784 k-points) on 16 vCPUs (AMD EPYC).", "Our DFT code, r²SCAN single point (22 atoms, 512 k-points, spin-polarised): 2.5 min on 16 vCPUs (AMD EPYC).", "Together these used 93 vCPU-minutes."]}}